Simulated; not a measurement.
{"series": "H on the dangling bonds in a stack of SiO₂ on relaxed Si₀.₇₅Ge₀.₂₅(001)", "what_changes": "the site", "about": "These values are gathered from the members' own records, and the series may have further members that aren't given here. A pair of members is compared in the methods that have both. The methods disagree on it if two put it in opposite orders, each by more than any stated margin, and it's otherwise too close to tell if one is within that margin. Signs are counted likewise. A percentage is null where the mean size is within the margin. Agreement between methods doesn't show that they're right.", "quantities": [{"quantity": "the binding energy against the free atoms or radicals, in eV, with the Fermi level at mid-gap in Si₀.₇₅Ge₀.₂₅", "methods_and_checks": ["Plane-wave PAW DFT, with waves that fade out about a cutoff of 510 eV and end at 561, the one k-point (¼, ¼, ¼) and 0.01 eV of Gaussian smearing. The meta-GGA r²SCAN and the screened hybrid HSE06 each relaxed all the atoms, at a fixed lattice. The learned potential PET-MAD proposed the forms. Each defect is in its lowest held charge, and a group such as OH is whole unless a note says otherwise. A layer's band edges are calculated apart, in the same functional on a k-mesh, and lined up by the potential at its inner atoms. They are the bulk material's, and lack a thin layer's confinement, though a monolayer's are those of the lone sheet. A crystal's have r²SCAN's shift from spin–orbit coupling, which nothing else has, and a glass's lie in the tails of its bands. Against 10 measured activation energies of H₂'s reaction with dangling bonds and of the H's loss, with zero-point terms, HSE06 was 0.35 eV off on average (16% of their size). That missed our marks, but beat predicting no change between like cases. The others' mean misses were: HISS 0.36 eV (17%), r²SCAN 0.39 eV (18%). At the Si and Ge of a channel, its barriers counted from H₂ in the gas were on average 0.33 eV too low (21%), and its energies to free an H atom 0.48 eV too high (18%). Some of the measured barriers count from H₂ dissolved in the oxide, which could move that first error by 0.1 eV (6%) either way. Those are all in Si, SiGe, SiC or SiO₂, and no other material's, passivant's or step's energy was checked. r²SCAN's anharmonic X–H stretches were on average 2.6% from 12 measured ones, some of them on free surfaces. That failed our check, as it did no better between like cases than predicting no change. Against 10 measured levels of dangling bonds at Si and SiC under SiO₂, HSE06 was 0.58 eV off on average (28% of the gap). That failed our check, as it did no better between like cases than predicting no change. On Si its +1/0 levels were on average 0.31 eV too low (28%), and its 0/−1 levels 0.13 eV too high (12%). On SiC those of a C adatom over a second-layer C, which may not be the measured centre, were 2.01 eV too high (62%). Against 46 measured levels of main-group defects in bulk crystals, placed in the middle of such stacks' channels, HSE06 gave a value for 43, and was 0.13 eV off on average (7% of the gap). That missed our marks, but beat predicting no change between like cases. Against 24 measured levels of transition metals placed likewise, HSE06 was 0.18 eV off on average (13% of the gap). That passed our check. Against 9 measured levels in insulators, which are less surely assigned, HSE06 gave a value for 7, and was 0.54 eV off on average (8% of the insulator's calculated gap), mostly too low. That missed our marks, but beat predicting no change between like cases. Against 36 measured valence offsets at insulators, HSE06 was 0.73 eV off on average (36% of their size), mostly too low. That missed our marks, but beat predicting no change between like cases. HSE06's isotropic hyperfine couplings were a median of 22% from 9 measured ones. That missed our marks, but beat predicting no change between like cases. On SiO₂ on relaxed Si₀.₇₅Ge₀.₂₅(001): The alloy's order has two planes of pure Si and two of half Ge in turn, which a trend with depth will follow."], "members": [{"member": "a dangling bond on Ge, backed by three Si, at H109, 0.6 Å into the Si₀.₇₅Ge₀.₂₅ from interface 2, relaxed Si₀.₇₅Ge₀.₂₅(001) under SiO₂", "note": "At mid-gap HSE06 has the charge −1 when bare, and 0 with the passivant.", "HSE06": 3.1, "HISS": 3.36, "r²SCAN": 3.05}, {"member": "a dangling bond on Ge, backed by three Si, at H112, 0.6 Å into the Si₀.₇₅Ge₀.₂₅ from interface 2, relaxed Si₀.₇₅Ge₀.₂₅(001) under SiO₂", "HSE06": 3.14, "HISS": 3.22, "r²SCAN": 3.17}, {"member": "a dangling bond on Ge, backed by two Si and one Ge, at H106, 0.9 Å into the Si₀.₇₅Ge₀.₂₅ from interface 1, relaxed Si₀.₇₅Ge₀.₂₅(001) under SiO₂", "note": "At mid-gap HSE06 has the charge −1 when bare, and 0 with the passivant. Bare: In r²SCAN the search found a lower electronic state for charge +1, whose energy is given without a relaxation of its own.", "HSE06": 3.24, "HISS": 3.34, "r²SCAN": 3.23}, {"member": "a dangling bond on Ge, backed by two Si and one Ge, at H107, 1.4 Å into the Si₀.₇₅Ge₀.₂₅ from interface 1, relaxed Si₀.₇₅Ge₀.₂₅(001) under SiO₂", "HSE06": 3.03, "HISS": 3.13, "r²SCAN": 3.08}], "agreement": {"margin": 0.05, "all methods": {"on_each_member's_sign": {"agree": 4, "disagree": 0}, "on_each_pair's_order": {"agree": 3, "disagree": 1, "too_close_to_tell": 2}}, "HISS against HSE06": {"on_each_member's_sign": {"agree": 4, "disagree": 0}, "on_each_pair's_order": {"agree": 4, "disagree": 0, "too_close_to_tell": 2}, "mean_difference": 0.135, "mean_absolute_difference_as_percent_of_the_mean_size": 4.3, "mean_absolute_difference_in_changes_between_members_as_percent_of_their_mean_size": 80.6}, "r²SCAN against HSE06": {"on_each_member's_sign": {"agree": 4, "disagree": 0}, "on_each_pair's_order": {"agree": 4, "disagree": 0, "too_close_to_tell": 2}, "mean_difference": 0.005, "mean_absolute_difference_as_percent_of_the_mean_size": 1.1, "mean_absolute_difference_in_changes_between_members_as_percent_of_their_mean_size": 50.7}}}, {"quantity": "the energy that passivation takes up, in eV, with atoms exchanged with their elements and the Fermi level at mid-gap in Si₀.₇₅Ge₀.₂₅", "methods_and_checks": ["Plane-wave PAW DFT, with waves that fade out about a cutoff of 510 eV and end at 561, the one k-point (¼, ¼, ¼) and 0.01 eV of Gaussian smearing. The meta-GGA r²SCAN and the screened hybrid HSE06 each relaxed all the atoms, at a fixed lattice. The learned potential PET-MAD proposed the forms. Each defect is in its lowest held charge, and a group such as OH is whole unless a note says otherwise. A layer's band edges are calculated apart, in the same functional on a k-mesh, and lined up by the potential at its inner atoms. They are the bulk material's, and lack a thin layer's confinement, though a monolayer's are those of the lone sheet. A crystal's have r²SCAN's shift from spin–orbit coupling, which nothing else has, and a glass's lie in the tails of its bands. Against 10 measured activation energies of H₂'s reaction with dangling bonds and of the H's loss, with zero-point terms, HSE06 was 0.35 eV off on average (16% of their size). That missed our marks, but beat predicting no change between like cases. The others' mean misses were: HISS 0.36 eV (17%), r²SCAN 0.39 eV (18%). At the Si and Ge of a channel, its barriers counted from H₂ in the gas were on average 0.33 eV too low (21%), and its energies to free an H atom 0.48 eV too high (18%). Some of the measured barriers count from H₂ dissolved in the oxide, which could move that first error by 0.1 eV (6%) either way. Those are all in Si, SiGe, SiC or SiO₂, and no other material's, passivant's or step's energy was checked. r²SCAN's anharmonic X–H stretches were on average 2.6% from 12 measured ones, some of them on free surfaces. That failed our check, as it did no better between like cases than predicting no change. Against 10 measured levels of dangling bonds at Si and SiC under SiO₂, HSE06 was 0.58 eV off on average (28% of the gap). That failed our check, as it did no better between like cases than predicting no change. On Si its +1/0 levels were on average 0.31 eV too low (28%), and its 0/−1 levels 0.13 eV too high (12%). On SiC those of a C adatom over a second-layer C, which may not be the measured centre, were 2.01 eV too high (62%). Against 46 measured levels of main-group defects in bulk crystals, placed in the middle of such stacks' channels, HSE06 gave a value for 43, and was 0.13 eV off on average (7% of the gap). That missed our marks, but beat predicting no change between like cases. Against 24 measured levels of transition metals placed likewise, HSE06 was 0.18 eV off on average (13% of the gap). That passed our check. Against 9 measured levels in insulators, which are less surely assigned, HSE06 gave a value for 7, and was 0.54 eV off on average (8% of the insulator's calculated gap), mostly too low. That missed our marks, but beat predicting no change between like cases. Against 36 measured valence offsets at insulators, HSE06 was 0.73 eV off on average (36% of their size), mostly too low. That missed our marks, but beat predicting no change between like cases. HSE06's isotropic hyperfine couplings were a median of 22% from 9 measured ones. That missed our marks, but beat predicting no change between like cases. On SiO₂ on relaxed Si₀.₇₅Ge₀.₂₅(001): The alloy's order has two planes of pure Si and two of half Ge in turn, which a trend with depth will follow."], "members": [{"member": "a dangling bond on Ge, backed by three Si, at H109, 0.6 Å into the Si₀.₇₅Ge₀.₂₅ from interface 2, relaxed Si₀.₇₅Ge₀.₂₅(001) under SiO₂", "note": "At mid-gap HSE06 has the charge −1 when bare, and 0 with the passivant.", "HSE06": -0.83, "HISS": -1.1, "r²SCAN": -0.72}, {"member": "a dangling bond on Ge, backed by three Si, at H112, 0.6 Å into the Si₀.₇₅Ge₀.₂₅ from interface 2, relaxed Si₀.₇₅Ge₀.₂₅(001) under SiO₂", "HSE06": -0.88, "HISS": -0.96, "r²SCAN": -0.83}, {"member": "a dangling bond on Ge, backed by two Si and one Ge, at H106, 0.9 Å into the Si₀.₇₅Ge₀.₂₅ from interface 1, relaxed Si₀.₇₅Ge₀.₂₅(001) under SiO₂", "note": "At mid-gap HSE06 has the charge −1 when bare, and 0 with the passivant. Bare: In r²SCAN the search found a lower electronic state for charge +1, whose energy is given without a relaxation of its own.", "HSE06": -0.98, "HISS": -1.08, "r²SCAN": -0.89}, {"member": "a dangling bond on Ge, backed by two Si and one Ge, at H107, 1.4 Å into the Si₀.₇₅Ge₀.₂₅ from interface 1, relaxed Si₀.₇₅Ge₀.₂₅(001) under SiO₂", "HSE06": -0.77, "HISS": -0.87, "r²SCAN": -0.74}], "agreement": {"margin": 0.05, "all methods": {"on_each_member's_sign": {"agree": 4, "disagree": 0}, "on_each_pair's_order": {"agree": 3, "disagree": 1, "too_close_to_tell": 2}}, "HISS against HSE06": {"on_each_member's_sign": {"agree": 4, "disagree": 0}, "on_each_pair's_order": {"agree": 4, "disagree": 0, "too_close_to_tell": 2}, "mean_difference": -0.138, "mean_absolute_difference_as_percent_of_the_mean_size": 15.9, "mean_absolute_difference_in_changes_between_members_as_percent_of_their_mean_size": 83.8}, "r²SCAN against HSE06": {"on_each_member's_sign": {"agree": 4, "disagree": 0}, "on_each_pair's_order": {"agree": 4, "disagree": 0, "too_close_to_tell": 2}, "mean_difference": 0.07, "mean_absolute_difference_as_percent_of_the_mean_size": 8.1, "mean_absolute_difference_in_changes_between_members_as_percent_of_their_mean_size": 41.2}}}]}